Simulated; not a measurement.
{"formula": "La2NiSn3", "space_group": "Cm", "property": "plasma frequency and Fermi velocity", "method": {"name": "r²SCAN", "program": "The DFT code and BoltzTraP2 26.3.1", "known_error": "In our tests on 28 metals, its plasma frequencies missed the measured ones by 13% in the median and were mostly too high, most of all in the magnets Fe and FeSn, at 1.7 and 2.6 times the measured."}, "notes": ["BoltzTraP2 interpolated the bands from 2806 irreducible k-points. The sums over the Fermi surface are at 300 K, without spin–orbit coupling. The plasma frequency is Drude's, unscreened. All electrons are taken to have one mean free path λ, which isn't calculated. Correlations that make electrons heavier are left out."], "values": {"plasma_frequency_eV": 1.67, "rms_fermi_velocity_1e5_m_per_s": 2.65, "resistivity_times_mean_free_path_1e-16_ohm_m2": 50.3, "lowest_plasma_frequency_eV": 1.42, "highest_plasma_frequency_eV": 1.94, "resistivity_times_mean_free_path_along_best_axis_1e-16_ohm_m2": 39.7, "resistivity_times_mean_free_path_along_worst_axis_1e-16_ohm_m2": 64.9}, "structure": {"cell": {"a": 11.589, "b": 4.604, "c": 7.624, "beta": 130.22}, "sites": [["La", "2a", 0, 0, 0], ["La", "2a", 0.1235, 0, 0.6627], ["Ni", "2a", 0.3823, 0, 0.2239], ["Sn", "2a", 0.3732, 0, 0.5572], ["Sn", "2a", 0.6596, 0, 0.4064], ["Sn", "2a", 0.7612, 0, 0.0997]], "relaxed_in": "r²SCAN", "starting_structure": "a calculated one from the Alexandria database"}, "ground_state": {"method": "r²SCAN", "program": "dft", "energy_above_hull_meV_per_atom": 107, "magnetic_order": "none"}, "notes_on_the_results": {"notes": ["The plasma frequency is 1.94 eV at 4° from a, 1.63 at 4° from the normal to the ab plane and 1.42 along b, with a root mean square of 1.67. On their own k-mesh, these sums have 0.40 states per eV and atom at the Fermi level.", "The resistivity times λ is 39.7 × 10⁻¹⁶ Ω m² at 8° from a, 52.6 at 8° from the normal to the ab plane and 64.9 along b, with a harmonic mean of 50.3."]}, "run_times": {"this_property": ["r²SCAN single point with band energies (6 atoms, 288 k-points, bands at 128 k-points): 57 s on 4 vCPUs (Intel Xeon).", "r²SCAN single point with band energies, 7 runs (6 atoms, 288 k-points): from 24 s (bands at 384 k-points) to 79 s (bands at 1,403 k-points) on 16 vCPUs (Intel Xeon), summing to 4.3 min.", "BoltzTraP2, band interpolation and Boltzmann transport, 4 runs (6 atoms, 5 bands): from 2 s (128 irreducible k-points) to 43 s (2,806 irreducible k-points) on 4 vCPUs (AMD EPYC), summing to 53 s.", "Together these used 76 vCPU-minutes."]}}